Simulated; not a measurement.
{"formula": "V2CrGe", "space_group": "P4_2/mmc", "property": "surface energy and work function", "of": {"face": "(1 0 1)", "terminations": ["2 Ge, with VCr at 0.83 Å beneath it as cut", "VCr, with 2 V at 0.84 Å beneath it as cut"]}, "method": {"name": "r²SCAN on a slab", "program": "dft", "known_error": "In our r²SCAN tests on four faces of Fe and Ni, work functions were 0.25 to 1.0 eV too low, and Fe's mean surface energy matched measurement; other magnets' are untested."}, "notes": ["The slab was started in the crystal's magnetic order, and no other was tried at the face.", "The surface stress is rough: in our test on one face of a metal, it went from 0.8 to 1.9 N/m with the mesh and the thickness.", "The moments are sizes, for each element's outermost atoms, however deep those lie. Each is within a sphere whose radius is about 0.4 of its atom's shortest bond, so a change in that bond at the face changes the value by that alone.", "The cut breaks 25.6 V–Ge (2.62 to 2.63 Å), 16.0 V–V (2.32 to 2.87 Å), 12.8 Cr–Ge (2.63 Å), 12.8 V–Cr (2.88 Å) and 3.2 Cr–Cr (2.35 Å) bonds per nm², for the two new faces together.", "The slab's two sides differ, so its energy and stress are their means, and any pair of numbers is in the order of the terminations.", "The slab is bare and stoichiometric. A learned potential (PET-OMat) chose its cut and starting positions, from which r²SCAN relaxed it, with its middle held. A reconstruction may have been missed, and no other thickness was tried.", "The remaining notes are on the crystal's structure and ground state.", "r²SCAN puts the magnetic metals Cr, Fe and Co too low in energy beside many of their compounds, so one that has been made can seem unstable, most of all where that element is among its competing phases.", "r²SCAN can give a metal moments that are too large, or that the real one lacks, and can choose the wrong order."], "structure": {"cell": {"a": 4.698, "c": 4.699}, "sites": [["V", "4j", 0.247, 0, 0], ["Cr", "2f", 0.5, 0.5, 0.25], ["Ge", "2c", 0, 0.5, 0]], "relaxed_in": "r²SCAN", "starting_structure": "a calculated one from the Open Quantum Materials Database", "slab": {"atoms": 64, "thickness_A": 13.3, "surface_cell": {"a": 8.14, "b": 8.14, "gamma": 70.5}}}, "values": {"mean_surface_energy_J_per_m2": 2.48, "work_function_eV": [4.86, 3.91], "mean_tensile_surface_stress_averaged_over_directions_N_per_m": 1.1, "outer_atoms_move_out_from_slab_middle_A": [{"Ge": -0.11}, {"Cr": 0.11, "V": 0.06}], "moment_within_spheres_of_topmost_atoms_μB": [{"Cr": 2.74}, {"Cr": 3.4}], "their_moment_within_spheres_in_the_crystal_μB": [{"Cr": 1.82}, {"Cr": 1.82}]}, "ground_state": {"method": "r²SCAN", "program": "dft", "energy_above_hull_meV_per_atom": 19, "magnetic_order": "antiferromagnetic"}, "notes_on_the_results": {"notes": ["Another cut of this face gives 2.59 J/m², as the mean of its two sides."]}, "run_times": {"this_property": ["The learned potential PET-OMat, first guess at the structure, which DFT may not use (16 atoms): 13 s on 4 vCPUs (AMD EPYC).", "The learned potential PET-OMat, screening and relaxations of candidate slabs, 3 runs (at most 96 atoms): from 58 s (1 face) to 4.3 min (10 faces) on 16 vCPUs (AMD EPYC), summing to 6.7 min.", "r²SCAN relaxation in a fixed cell, 6 runs (spin-polarised, cell with vacuum): from 4.4 min (48 atoms, 36 k-points, 6 steps) to 20 min (64 atoms, 25 k-points, 9 steps) on 16 vCPUs (Intel Xeon), summing to 61 min.", "r²SCAN single point, 9 runs (spin-polarised): from 40 s (16 atoms, 1,134 k-points) to 12 min (64 atoms, 49 k-points, cell with vacuum) on 16 vCPUs, summing to 45 min.", "Together these used 30 vCPU-hours.", "These runs were for 6 cuts of its faces together."]}}